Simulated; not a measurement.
{"step": "Ru(dmpd)2* + H* → Ru(dmpd)* + Hdmpd*", "abbreviations": {"dmpd": "2,4-dimethylpentadienyl, C7H11", "Hdmpd": "2,4-dimethyl-1,3-pentadiene, C7H12"}, "face": "Ru(10-15)", "about": "Part of a network of reactions for the thermal atomic layer deposition of Ru on itself. The slab was cut from the crystal at rev-vdW-DF2's lattice (a = 2.711, c = 4.276 Å), and is 7.2 Å thick, with its lowest 50% of atoms held. It has narrow (0001) terraces, between steps of both close-packed sorts. In rev-vdW-DF2's tests of this slab with Cl, CO and an adatom, a finer k-mesh than the energies' moved an energy of adsorption by up to 0.01 eV (0.6%), a wider cell (where the site was the same) by 0.01 eV (0.6%), and more held layers by 0.13 eV (7.0%), where the percentages are of those energies' mean size.", "method": "Plane-wave PAW DFT in our DFT code. rev-vdW-DF2 made the structures and vibrations, from starts that learned potentials proposed, and r²SCAN+rVV10, optB88-vdW and RPBE are single points on those structures. optB88-vdW is close kin to rev-vdW-DF2, so their agreement shows little, and RPBE has no dispersion, so it binds large fragments too weakly. A star marks what is adsorbed. Each fragment is alone in its cell on a clean face, where a film that grows is crowded and rough. Energies are electronic, with no zero-point energy unless they say so. The slab is Ru100, with its lowest 50 atoms held, in a cell of 1.69 nm² by 27.5 Å, with a dipole correction. Its k-mesh is 2×2 shifted for structures and 2×2 shifted for energies, which are extrapolated from a Gaussian smearing of 0.2 eV. Each energy had a search for lower electronic states. rev-vdW-DF2's also tested for a magnet, and the other methods have spin only where it found one. Wavenumbers are with the slab held still, so by the reduced mass the stretch of a bond to one of its atoms is too low, by up to about half where that atom is much the lighter. Reactants and products are each at their lowest found, and apart, from runs that aren't among those timed here. For a metal complex that any cycle doses, a whole silane, H2, O2, O3 and N2O, that is only among the forms in which it lands from the gas. Atoms count as bonded within 1.22 times the sum of their covalent radii plus 0.1 Å, and hollows of different stacking aren't told apart.", "search": "The learned potential PET-MAD began 64 scans, and refined the lowest, which it also tried at 24 other places. Another learned potential climbed from 32 copies of the lowest tops. DFT tried 1 of the lowest paths, and a lower one may exist. Moves between sites and conformers are taken to be faster than the step. One calculator jumped between all these structures, which is the likely cause of any warning on its trajectory's energy.", "known_errors": ["Against 15 barriers of small molecules on Ru, Rh, Ir and NiAl, derived from measurements (three are those of functionals that match molecular beams, one of them RPBE), the mean absolute error was 0.41 eV (46% of the mean size) in rev-vdW-DF2, 0.50 (55%) in r²SCAN+rVV10, 0.35 (39%) in optB88-vdW and 0.16 (18%) in RPBE. On average rev-vdW-DF2 put the 7 from the gas 0.56 eV (77%) too low, the 5 splittings on the surface 0.29 eV (31%) too low and the 3 recombinations 0.28 eV (22%) too high. In rev-vdW-DF2, 29 differences between them of over 0.2 eV (0.87 on average) were 58% off, and 86% had the right sign. So rev-vdW-DF2 missed our pass mark (0.2 eV and 25%, with differences under 50% off and 85% right in sign). RPBE met it. Trends between faces are barely tested. No measured case had a halogen, a precursor or a large ligand, or was on Mo or a silicide.", "In all 26 whole reactions that were checked against tabulated enthalpies (of metal halides, carbonyls and RuO₄), all four methods put the way from the gaseous precursor to the film too far uphill, by a mean 1.6 to 1.9 eV a molecule (47% to 57% of the mean size). Their spread doesn't show this error, and how it's shared among the steps is unknown.", "A random 162 steps were searched again on PET-MAD alone, about three times as hard and from another seed. In rev-vdW-DF2 its top was over 0.1 eV lower (about 14% of a typical barrier) in 24, and that much higher in 11. Only 10 of the lower ones were converged saddles that lead to the products, and those were at most 0.5 eV lower.", "As a test of the program alone, VASP made r²SCAN+rVV10 single points on the same structures for 1099 steps of smaller fragments without spin. Its barriers differed from our DFT code's by a mean 0.004 eV (0.6% of their mean size), and by at most 0.03."], "outcome": "On the lowest proposed path DFT couldn't converge this step's saddle, so the barrier is only an estimate, which may be too high or too low. The top is no stationary point: DFT relaxed it with its reacting coordinates held where PET-MAD's path was highest, and with springs on any other bond within the adsorbate that was about to part. Its distances from the slab were held too, as a first relaxation slid away from that point or was otherwise unsound. ", "reaction_energy_eV": {"rev-vdW-DF2": -1.6, "r²SCAN+rVV10": -1.64, "optB88-vdW": -1.83, "RPBE": -2.34, "range": "0.74 eV, 40% of their mean size (0.23 eV without RPBE)", "signs": "agree"}, "in_rev-vdW-DF2": {"apart": {"Ru(dmpd)2*": "Ru to 5 Ru; C to 1 Ru (×6); H to 1 Ru (×2); C to 2 Ru", "H*": "H to 2 Ru", "Ru(dmpd)*": "Ru to 5 Ru; C to 1 Ru (×3); C to 2 Ru", "Hdmpd*": "C to 2 Ru (×2); C to 1 Ru (×2)"}, "at_the_top": {"bonds_to_the_slab_Å": {"Ru1–Ru(s)": [2.48, 2.61, 2.63, 2.63, 2.78], "C12–Ru(s)": [2.19], "C13–Ru(s)": [2.23, 2.4], "C20–Ru(s)": [2.24, 2.38], "H21–Ru(s)": [1.84], "C31–Ru(s)": [2.19], "H38–Ru(s)": [1.73, 1.87]}, "own_bonds_Å": {"Ru1–C2": 2.3, "Ru1–C5": 2.18, "C2–C5": 1.42, "C5–C6": 1.51, "Ru1–C10": 2.23, "C5–C10": 1.44, "C10–C12": 1.47, "C12–C13": 1.46, "C12–C16": 1.52, "C20–H21": 1.19, "C20–C23": 1.46, "C23–C24": 1.51, "C23–C28": 1.4, "C28–C30": 1.41, "C30–C31": 1.45, "C31–H33": 1.14, "C30–C34": 1.5}, "bader_charge_e": -0.86, "bader_charges_e": {"Ru1": 0.21, "C2": -0.2, "C5": -0.07, "C6": 0.03, "C10": -0.12, "C12": -0.08, "C13": -0.26, "C16": 0.03, "C20": -0.27, "C23": -0.0, "C24": 0.02, "C28": -0.05, "C30": 0.01, "C31": -0.19, "C34": -0.0}, "work_function_eV": {"clean": 4.87, "with_it": 3.84}, "d_band_centre_of_the_bonded_atoms_when_clean_eV": -1.44, "largest_move_of_a_slab_atom_Å": 0.19, "wavenumbers_cm-1": "214i 24 61 69 78 108 116 117 144 150 158 168 173 185 199 202 221 235 252 255 265 274 288 293 325 329 353 362 366 368 412 422 455 491 516 522 535 548 631 660 677 699 738 789 801 813 845 870 873 894 931 944 960 960 973 980 989 998 1000 1011 1021 1048 1053 1115 1133 1156 1214 1239 1252 1290 1306 1315 1336 1337 1346 1349 1353 1354 1367 1372 1379 1402 1403 1413 1419 1425 1429 1433 1435 1442 1451 1471 2044 2497 2723 2866 2882 2906 2911 2918 2923 2925 2952 2971 2973 2974 2978 2985 3008 3026 3027 3036 3085 3148"}}, "notes": ["Whatever has over nine atoms other than H is in a wider cell than the rest. Each energy is taken against its own cell's clean slab."], "run_times": ["a search for a fragment's poses with the learned potential PET-MAD (137 atoms): 2,494 s on 16 vCPUs (Intel Xeon).", "a search for a step's saddles with the learned potential PET-MAD (138 atoms): 6,593 s on 16 vCPUs (AMD EPYC).", "rev-vdW-DF2 search for a saddle and its ends in our DFT code, with the learned potential PET-MAD choosing the steps (138 atoms): 14,331 s on 16 vCPUs (AMD EPYC).", "rev-vdW-DF2 relaxation of a slab in our DFT code (100 atoms): 60 s on 16 vCPUs (AMD EPYC).", "rev-vdW-DF2 single point on a slab in our DFT code, with a search for lower electronic states, 3 runs (100 to 138 atoms): 54 to 2,169 s each on 16 vCPUs (AMD EPYC, Intel Xeon).", "r²SCAN+rVV10 single point on a slab in our DFT code, with a search for lower electronic states, 2 runs (100 to 138 atoms): 431 to 456 s each on 16 vCPUs (AMD EPYC).", "optB88-vdW single point on a slab in our DFT code, with a search for lower electronic states, 2 runs (100 to 138 atoms): 97 to 115 s each on 16 vCPUs (AMD EPYC).", "RPBE single point on a slab in our DFT code, with a search for lower electronic states, 2 runs (100 to 138 atoms): 89 to 275 s each on 16 vCPUs (Intel Xeon).", "searches for saddles and their ends with a learned potential, and not DFT (138 atoms): 49 s on one shared H100.", "rev-vdW-DF2 relaxation of a held top in our DFT code, with the learned potential PET-MAD choosing the steps (138 atoms): 349 s on 16 vCPUs (Intel Xeon).", "rev-vdW-DF2 force constants of an adsorbate by finite differences in our DFT code, 7 runs (138 atoms): 1,428 to 5,052 s each on 16 vCPUs (AMD EPYC, Intel Xeon)."]}